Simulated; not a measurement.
{"fragment": "Al(CH3CH(CH2)CH3)I2", "formula": "AlC4H9I2", "abbreviations": {"CH3CH(CH2)CH3": "isobutyl, C4H9"}, "face": "Al₃Sc(111)", "about": "Part of a network of reactions for the thermal atomic layer deposition of Al3Sc on itself. The slab was cut from the crystal at rev-vdW-DF2's lattice (a = 4.094 Å), and is 7.3 Å thick, with its lowest 50% of atoms held and Al and Sc outermost. In rev-vdW-DF2 it had the lowest surface energy of 9 endings of 5 low-index faces that aren't polar, each in its smallest cell, at chemical potentials midway between those of the film's equilibria with its two neighbouring solids. In rev-vdW-DF2's tests of this slab with Cl, CO and an adatom, a finer k-mesh than the energies' moved an energy of adsorption by up to 0.03 eV (2.3%), a wider cell (where the site was the same) by 0.04 eV (2.8%), and more held layers by 0.11 eV (7.6%), where the percentages are of those energies' mean size.", "method": "Plane-wave PAW DFT. rev-vdW-DF2 made the structures and vibrations, from starts that learned potentials proposed, and r²SCAN+rVV10, optB88-vdW and RPBE are single points on those structures. optB88-vdW is close kin to rev-vdW-DF2, so their agreement shows little, and RPBE has no dispersion, so it binds large fragments too weakly. A star marks what is adsorbed. Each fragment is alone in its cell on a clean face, where a film that grows is crowded and rough. Energies are electronic, with no zero-point energy unless they say so. The slab is Al48Sc16, with its lowest 32 atoms held, in a cell of 1.16 nm² by 27.5 Å, with a dipole correction. Its k-mesh is 2×2 shifted for structures and 3×3 shifted for energies, which are extrapolated from a Gaussian smearing of 0.2 eV. Each energy had a search for lower electronic states. rev-vdW-DF2's also tested for a magnet, and the other methods have spin only where it found one. Free molecules and solids were relaxed in rev-vdW-DF2 too, in cells and meshes of their own, and each method has one cutoff for them and the slab. Atoms count as bonded within 1.22 times the sum of their covalent radii plus 0.1 Å, and hollows of different stacking aren't told apart. Wavenumbers are with the slab held still, so by the reduced mass the stretch of a bond to one of its atoms is too low, by up to about half where that atom is much the lighter.", "search": "The learned potential PET-MAD relaxed 112 starts, which were made by docking it at random sites. It then tried 96 changes to the lowest. Another learned potential relaxed 144 more starts. DFT relaxed 5 of the proposed structures.", "known_errors": ["Against 9 binding energies of H, O and small molecules on Ru, Rh and Ir, derived from measurements, the mean absolute error was 0.33 eV (29% of the mean size) in rev-vdW-DF2, 0.49 (43%) in r²SCAN+rVV10, 0.33 (29%) in optB88-vdW and 0.29 (25%) in RPBE. In rev-vdW-DF2, all of them were too strong. RPBE's error is mostly that of NH₃ and two alkanes, which it binds too weakly or not at all. In rev-vdW-DF2, 7 differences between them of over 0.2 eV (0.61 on average) were 25% off, and 100% had the right sign. So rev-vdW-DF2 missed our pass mark (0.2 eV and 25%, with differences under 50% off and 85% right in sign). Trends between faces are barely tested. No measured case had a halogen, a precursor or a large ligand, or was on Mo or a compound.", "In all 26 whole reactions that were checked against tabulated enthalpies (of metal halides, carbonyls and RuO₄), all four methods put the way from the gaseous precursor to the film too far uphill, by a mean 1.6 to 1.9 eV a molecule (47% to 57% of the mean size). Their spread doesn't show this error, and how it's shared among the steps is unknown.", "A random 75 early fragments were searched again, about three times as hard and from another seed. In rev-vdW-DF2 that found a state over 0.1 eV lower (3% of a mean formation energy) in 6 of them, by at most 0.8 eV. The larger ones among them had had about 50 to 65 starts on PET-MAD, where later ones have 112."], "first_starts_that_became_something_else_on_PET-MAD": {"Al(CH3CH(CH2)CH3)I* + I*": 7, "Al(CH3CH(CH2)CH3)* + 2 I*": 3}, "adsorption_energy_eV": {"reaction": "Al(CH3CH(CH2)CH3)I2(g) → Al(CH3CH(CH2)CH3)I2*", "rev-vdW-DF2": -2.45, "r²SCAN+rVV10": -2.48, "optB88-vdW": -2.49, "RPBE": -0.97, "range": "1.52 eV, 72% of their mean size (0.04 eV without RPBE)", "signs": "agree"}, "formation_energy_eV": {"reaction": "Al(solid) + 4 CH4(g) + 2 HI(g) → Al(CH3CH(CH2)CH3)I2* + 4.5 H2(g)", "rev-vdW-DF2": -1.85, "r²SCAN+rVV10": -1.64, "optB88-vdW": -2.11, "RPBE": 0.27, "range": "2.38 eV, 162% of their mean size (0.47 eV without RPBE)", "signs": "differ, but only by RPBE's"}, "desorption": {"about": "Whole, by detailed balance with an ideal gas, assuming that every collision sticks with no barrier, on 15 sites a nm². It may react sooner. The adsorbate's atoms vibrate harmonically on a rigid slab, with imaginary modes and those under 50 cm⁻¹ raised to that, which understates the entropy of what is loosely bound.", "°C": [200, 300, 400], "rev-vdW-DF2_zero_point_change_on_adsorbing_eV": -0.01, "free_energy_of_adsorption_at_10_Pa_eV": {"rev-vdW-DF2": [-1.03, -0.75, -0.46], "r²SCAN+rVV10": [-1.06, -0.78, -0.49], "optB88-vdW": [-1.07, -0.79, -0.5], "RPBE": [0.45, 0.74, 1.02]}, "log10_rate_constant_per_s": {"rev-vdW-DF2": [-7.4, -3.0, 0.1], "r²SCAN+rVV10": [-7.7, -3.2, -0.1], "optB88-vdW": [-7.8, -3.3, -0.2], "RPBE": [8.4, 10.1, 11.2], "range": [16.2, 13.4, 11.4], "range_without_RPBE": [0.4, 0.3, 0.3]}}, "in_rev-vdW-DF2": {"bonded": "Al to 2 Al and 1 Sc; I to 1 Al and 1 Sc; I to 1 Sc", "bonds_to_the_slab_Å": {"Al1–Al(s)": [2.63, 3.17], "Al1–Sc(s)": [3.17], "I15–Sc(s)": [3.08], "I15–Al(s)": [3.25], "I16–Sc(s)": [3.02]}, "own_bonds_Å": {"Al1–C2": 2.0, "C2–C5": 1.54, "C5–C7": 1.53, "C5–C11": 1.53, "Al1–I15": 2.84, "Al1–I16": 2.68}, "bader_charge_e": -0.9, "bader_charges_e": {"Al1": 1.21, "C2": -0.65, "C5": 0.08, "C7": -0.02, "C11": 0.02, "I15": -0.67, "I16": -0.7}, "work_function_eV": {"clean": 4.43, "with_it": 4.33}, "d_band_centre_of_the_bonded_atoms_when_clean_eV": 1.95, "largest_move_of_a_slab_atom_Å": 0.2, "wavenumbers_cm-1": "25 29 38 43 50 66 67 78 96 118 127 164 193 243 262 284 329 381 407 611 644 797 876 932 936 991 1044 1142 1145 1181 1289 1299 1318 1357 1384 1422 1437 1443 1461 2792 2842 2903 2924 2926 2951 2971 2986 3003", "poses_and_their_eV_above_it_on_the_structures_mesh": [["Al to 2 Al and 1 Sc; I to 1 Al and 1 Sc; I to 1 Sc", 0.0], ["Al to 2 Al and 1 Sc; I to 1 Sc; I to 1 Al and 1 Sc", 0.04], ["Al to 2 Al and 1 Sc; I to 1 Al and 1 Sc; I to 1 Sc", 0.04]], "structure_Å": "Al1 0.00 0.00 2.27; C2 -1.24 -0.42 3.78; H3 -1.48 0.56 4.23; H4 -0.68 -0.98 4.55; C5 -2.54 -1.16 3.44; H6 -3.04 -0.61 2.62; C7 -2.29 -2.58 2.94; H8 -3.23 -3.07 2.62; H9 -1.55 -2.59 2.11; H10 -1.85 -3.22 3.73; C11 -3.51 -1.18 4.63; H12 -4.46 -1.68 4.36; H13 -3.07 -1.72 5.48; H14 -3.75 -0.16 4.96; I15 1.99 -2.01 2.56; I16 1.12 2.35 2.92; Sc(s) 0.49 2.14 -0.03; Al(s) -1.01 -0.37 -0.13; Al(s) 1.98 -0.28 -0.20; Sc(s) 3.32 -2.85 -0.09"}, "doubts": ["Some of these results are doubtful; see the notes after them."], "notes_on_the_results": {"doubts": ["In DFT 1 of its 5 starts didn't stay whole, and the lowest of those became Al(CH3CH(CH2)CH3)I* + I*, so this minimum may be a high and short-lived one, whose energy is no guide to how strongly the face binds it."]}, "run_times": ["a search for a fragment's poses with the learned potential PET-MAD (80 atoms): 892 s on 16 vCPUs (Intel Xeon).", "relaxations with a learned potential, and not DFT (80 atoms): 34 s on one shared H100.", "rev-vdW-DF2 relaxation of a slab, 6 runs (64 to 80 atoms): 17 to 462 s each on 16 vCPUs (AMD EPYC, Intel Xeon).", "rev-vdW-DF2 single point on a slab, with a search for lower electronic states, 3 runs (64 to 80 atoms): 16 to 609 s each on 16 vCPUs (AMD EPYC, Intel Xeon).", "r²SCAN+rVV10 single point on a slab, with a search for lower electronic states, 2 runs (64 to 80 atoms): 87 to 117 s each on 16 vCPUs (AMD EPYC).", "optB88-vdW single point on a slab, with a search for lower electronic states, 2 runs (64 to 80 atoms): 23 to 56 s each on 16 vCPUs (AMD EPYC).", "RPBE single point on a slab, with a search for lower electronic states, 2 runs (64 to 80 atoms): 19 to 34 s each on 16 vCPUs (AMD EPYC).", "rev-vdW-DF2 force constants of an adsorbate by finite differences in the DFT code, 3 runs (80 atoms): 498 to 1,199 s each on 16 vCPUs (AMD EPYC, Intel Xeon)."]}